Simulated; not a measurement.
{"formula": "Ba4Sb6O19", "space_group": "I23", "property": "electric field gradients and quadrupole couplings", "method": {"name": "r²SCAN", "program": "dft", "known_error": "In our tests on 74 crystals, 83 quadrupole couplings of various elements lay typically 10% from the measured ones, and within 25% four times in five, though small ones can be far off."}, "notes": ["The gradients are for atoms at rest. Vzz is the tensor's principal value of largest size. A coupling is the size of eQVzz/h, for the isotope's tabulated quadrupole moment Q (Stone, IAEA, INDC(NDS)-0833, 2021). A site's number counts its element's sites in the structure's order.", "Spin–orbit coupling is left out, which can move the gradients at and beside Sb. In our tests it moved some heavy elements' by next to nothing, and Bi's in Bi₂Se₃ by over half.", "The remaining notes are on the crystal's structure and ground state.", "The gap in r²SCAN is typically 20 to 30% too narrow, by our tests."], "values": {"sites": {"Ba": {"Vzz_1e21_V_per_m2": -1.99, "asymmetry": 0.0, "isotope": "137Ba", "quadrupole_coupling_size_MHz": 11.3, "highest_NQR_line_MHz": 5.67}, "Sb": {"Vzz_1e21_V_per_m2": 4.65, "asymmetry": 0.77, "Vzz_axis": "along ⟨100⟩ (towards a neighbouring O)", "isotope": "121Sb", "quadrupole_coupling_size_MHz": 61.1, "highest_NQR_line_MHz": 16.8}, "O1": {"Vzz_1e21_V_per_m2": 0.0}, "O2": {"Vzz_1e21_V_per_m2": -9.46, "asymmetry": 0.77, "isotope": "17O", "quadrupole_coupling_size_MHz": 5.85, "highest_NQR_line_MHz": 1.61}, "O3": {"Vzz_1e21_V_per_m2": 11.4, "asymmetry": 0.57, "isotope": "17O", "quadrupole_coupling_size_MHz": 7.07, "highest_NQR_line_MHz": 2.01}}}, "structure": {"cell": {"a": 9.558}, "sites": [["Ba", "8c", 0.1518, 0.1518, 0.1518], ["Sb", "12e", 0.1596, 0.5, 0], ["O", "2a", 0, 0, 0], ["O", "12d", 0.363, 0, 0], ["O", "24f", 0.0178, 0.2906, 0.6575]], "relaxed_in": "r²SCAN", "starting_structure": "a calculated one from the Alexandria database"}, "ground_state": {"method": "r²SCAN", "program": "dft", "energy_above_hull_meV_per_atom": 0, "magnetic_order": "none"}, "notes_on_the_results": {"notes": ["By Löwdin's projections, Sb's p orbital along the axis of Vzz holds 0.59 electrons, and the two across it 0.59 each on average. These counts move charge from anions to cations, so they compare only between sites with like neighbours, and to about 0.03 electron. In our tests an imbalance of under 0.2 electron followed the gradient poorly."]}, "run_times": {"this_property": ["r²SCAN single point with electric field gradients (29 atoms, 5×5×5 k-mesh): 22 s on 4 vCPUs (AMD EPYC).", "r²SCAN single point (29 atoms, 5×5×5 k-mesh): 45 s on 4 vCPUs (AMD EPYC).", "Together these used 4.5 vCPU-minutes."]}}